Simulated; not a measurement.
{"formula": "Ag3Al5", "space_group": "Cm", "property": "Bader charges", "method": {"name": "r²SCAN, with Bader's analysis of the density", "program": "our DFT code", "known_error": "In our tests on over 100 crystals, our DFT code's and VASP's mean charges of an element differed by 0.01 e in the median, and by about 0.3 e at most, in perchlorates, where our DFT code's match a calculation with all the electrons."}, "notes": ["Sites are numbered by element in the order of the structure's list, and are given only where an element's atoms differ by 0.05 e or more.", "A Bader charge is not an oxidation state: in a salt it's usually smaller, and in an alloy it also counts how the atoms share the space.", "Our own script averages the atoms' charges, and gives any maximum of the density on a bond between two like atoms of a non-metal or metalloid to those atoms.", "Electrons between the atoms, as in an electride, count as an atom's unless the density has a maximum there."], "structure": {"cell": {"a": 17.988, "b": 2.91, "c": 5.014, "beta": 95.4}, "sites": [["Ag", "2a", 0, 0, 0], ["Ag", "2a", 0.1317, 0, 0.3798], ["Ag", "2a", 0.4973, 0, 0.5025], ["Al", "2a", 0.2519, 0, 0.7537], ["Al", "2a", 0.3767, 0, 0.1267], ["Al", "2a", 0.6244, 0, 0.8729], ["Al", "2a", 0.752, 0, 0.2471], ["Al", "2a", 0.8756, 0, 0.626]], "relaxed_in": "r²SCAN", "starting_structure": "a calculated one from the Alexandria database"}, "values": {"mean_charges_e": {"Ag": -0.63, "Al": 0.38}, "charges_of_unlike_sites_e": {"Ag1": -0.58, "Ag2": -0.79, "Ag3": -0.52, "Al1": 0.24, "Al2": 0.37, "Al3": 0.57, "Al4": 0.34, "Al5": 0.37}, "mean_basin_volumes_Å3": {"Ag": 19.4, "Al": 14.5}}, "ground_state": {"method": "r²SCAN", "program": "our DFT code", "energy_above_hull_meV_per_atom": 11, "magnetic_order": "none"}, "run_times": {"this_property": ["Our DFT code, r²SCAN single point with Bader charges (8 atoms, 720 k-points): 13 s on 16 vCPUs (AMD EPYC)."]}}